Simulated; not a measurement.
{"formula": "AuInAs2", "space_group": "P2/m", "property": "relaxed structure and formation energy", "method": {"name": "r²SCAN", "program": "dft", "known_error": "On compounds other than oxides and halides in our tests, it missed measured formation enthalpies by 0.06 eV per atom and volumes by 1.6% on average. Its competing phases and elements may have used any of our builds. Put on one zero, their energies agreed within 0.13 meV per atom in nine of ten, but about one magnetic run in fifty ended in another state."}, "notes": ["A learned potential took the relaxation's first steps, and DFT finished it. No distortion of lower symmetry was looked for, except any that an order of spins or orbitals brings, so the crystal may be unstable against one.", "The values with spin–orbit coupling rest on a further run, with no atom moved. All the others leave it out.", "The hull is built from a list of measured and predicted phases of these elements, in the same method. Most of those were relaxed by a learned potential and then loosely by DFT, which in a few left the potential's cell as it was.", "In our tests the cohesive energies of 22 transition metals missed by 0.4 eV per atom on average, and a compound carries its elements' errors in proportion.", "The states at the Fermi level are averaged over about 0.1 eV."], "values": {"formation_energy_eV_per_atom": -0.083, "energy_above_hull_meV_per_atom": 132, "cohesive_energy_eV_per_atom": 2.97, "band_gap_eV": 0.0, "states_at_fermi_level_per_eV_per_atom": 0.38, "unenhanced_sommerfeld_coefficient_mJ_per_K2_per_mol_of_atoms": 0.89, "density_g_per_cm3": 8.55, "volume_Å3_per_atom": 22.42, "magnetic_order": "none", "formation_energy_with_spin_orbit_eV_per_atom": -0.092, "band_gap_with_spin_orbit_eV": 0.0, "states_at_fermi_level_with_spin_orbit_per_eV_per_atom": 0.37, "dimensions_of_bonding": 3, "is_polar": false, "nearest_neighbours_Å": {"As–As": 2.43, "Au–As": 2.61, "Au–In": 2.94}, "neighbours": {"Au": "4 As at 2.61 Å and 2 In at 2.94 Å", "In": "2 Au at 2.94 Å and 4 As at 2.97 Å", "As": "1 As at 2.43 Å, 2 Au at 2.61 Å and 2 In at 2.97 Å"}, "shortest_distances_of_other_pairs_Å": {"Au–Au": 3.93, "In–In": 3.93}, "lowest_mixture_of_other_formulas": [{"formula": "InAs", "space_group": "F-43m", "share_of_atoms": 0.5, "formation_energy_eV_per_atom": -0.39, "structure_is_from": "the Materials Project"}, {"formula": "Au2As3", "space_group": "C2/m", "share_of_atoms": 0.417, "formation_energy_eV_per_atom": -0.048, "structure_is_by_analogy": true}, {"formula": "Au", "share_of_atoms": 0.083}], "energy_above_that_mixture_meV_per_atom": 132}, "structure": {"cell": {"a": 4.654, "b": 3.933, "c": 5.102, "beta": 106.16}, "sites": [["Au", "1a", 0, 0, 0], ["In", "1g", 0.5, 0, 0.5], ["As", "2n", 0.2629, 0.5, 0.8226]], "relaxed_in": "r²SCAN", "before_relaxation": {"source": "a calculated one from the Alexandria database", "space_group": "P2/m", "cell": {"a": 4.695, "b": 4.01, "c": 5.11, "beta": 105.56}, "sites": [["Au", "1a", 0, 0, 0], ["In", "1g", 0.5, 0, 0.5], ["As", "2n", 0.2606, 0.5, 0.8233]]}}, "notes_on_the_results": {"notes": ["Through its 4 As, Au shares edges with 2 Au and 2 In, and corners with 4 In. Through its 4 As, In shares edges with 2 Au and 2 In, and corners with 4 Au.", "The formation energy is relative to fcc Au, tetragonal In and black As (not its usual form).", "Another structure of this formula, one from Alexandria in space group C2/m, lies 78 meV per atom below the crystal. That structure has a formation energy of −0.161 eV per atom and 22.4 Å³ per atom, and is listed with 4 atoms in its primitive cell. On its own mesh of k-points, that structure's gap is zero in r²SCAN.", "No moments survive from a start with parallel spins."]}, "run_times": {"relaxation_and_ground_state": ["The learned potential PET-MAD, first guess at the structure, which DFT may not use (4 atoms): 13 s on 4 vCPUs (Intel Xeon).", "r²SCAN single point, 3 runs (4 atoms): from 8 s (350 k-points, light settings) to 12 s (350 k-points, spin-polarised, light settings) on 4 vCPUs (Intel Xeon), summing to 29 s.", "r²SCAN relaxation, 2 runs (4 atoms): 12 s (420 k-points, 7 steps) and 16 s (2,340 k-points, 6 steps) on 16 vCPUs.", "r²SCAN single point with band energies (4 atoms, 490 k-points, bands at 664 k-points): 7 s on 16 vCPUs (AMD EPYC).", "r²SCAN single point with density of states (4 atoms, 1,536 k-points): 15 s on 16 vCPUs (Intel Xeon).", "r²SCAN+SOC single point with density of states (4 atoms, 1,536 k-points): 21 s on 16 vCPUs (AMD EPYC).", "Together these used 22 vCPU-minutes."]}}